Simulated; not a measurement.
{"formula": "TiIrSb", "space_group": "F-43m", "property": "band gap", "method": {"name": "HSE06, without phonons or spin–orbit coupling, but for the values that name the coupling", "program": "dft", "known_error": "In our tests on nine compounds of Pd, Pt or Ir without moments, none an oxide, fluoride or chloride, HSE06 missed the measured gap by 0.3 eV on average, either way."}, "notes": ["In our tests on eight semiconductors of Ru or Ir, HSE06's gaps were 0.3 eV wider than measured on average, and r²SCAN's were the nearer in six.", "HSE06's band edges were sought on its k-mesh, at points where the ground state's bands lie at or near their edges, and where its own levels pointed to a narrower gap. So a place that symmetry doesn't fix is usually taken from those bands, and is only rough.", "The change that spin–orbit coupling makes to the gap is from HSE06 made self-consistent with it.", "Coordinates of k are in the reciprocal axes of the conventional cell."], "structure": {"cell": {"a": 6.137}, "sites": [["Ti", "4a", 0, 0, 0], ["Ir", "4c", 0.25, 0.25, 0.25], ["Sb", "4b", 0.5, 0.5, 0.5]], "relaxed_in": "r²SCAN", "starting_structure": "a calculated one from the Alexandria database"}, "values": {"band_gap_eV": 1.69, "gap_type": "indirect", "valence_top_at": "Γ", "conduction_bottom_at": "X", "least_direct_gap_eV": 2.54, "least_direct_gap_at": "near k = (0.5, 0.5, 0)", "band_gap_with_spin_orbit_eV": 1.59, "least_direct_gap_with_spin_orbit_eV": 2.44}, "measured": ["Measured: optical gap 2.4 eV (diffuse reflectance).", "Measured: smallest direct gap 2.4 eV (powder, diffuse reflectance)."], "ground_state": {"method": "r²SCAN", "program": "dft", "energy_above_hull_meV_per_atom": 0, "band_gap_eV": 1.07, "band_gap_with_spin_orbit_eV": 0.94, "magnetic_order": "none"}, "run_times": {"this_property": ["HSE06 single point with band energies (3 atoms, 6×6×6 k-mesh, bands at 2 k-points): 10 s on 16 vCPUs (AMD EPYC).", "HSE06 single point (3 atoms, 4×4×4 k-mesh): 5 s on 16 vCPUs (AMD EPYC).", "HSE06+SOC single point (3 atoms, 4×4×4 k-mesh): 24 s on 16 vCPUs (AMD EPYC).", "Together these used 10 vCPU-minutes."]}}